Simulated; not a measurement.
{"formula": "La3PSe6", "space_group": "Cmc2_1", "property": "band gap", "method": {"name": "HSE06, without phonons or spin–orbit coupling, but for the values that name the coupling", "program": "dft", "known_error": "In our tests on 150 semiconductors to which it gave 1 to 4 eV, HSE06 missed the measured gap by 0.3 eV on average, and was up to about 1 eV too narrow in ionic ones."}, "notes": ["HSE06's band edges were sought on its k-mesh, at points where the ground state's bands lie at or near their edges, and where its own levels pointed to a narrower gap. So a place that symmetry doesn't fix is usually taken from those bands, and is only rough.", "Coordinates of k are in the reciprocal axes of the conventional cell."], "structure": {"cell": {"a": 11.411, "b": 14.042, "c": 7.535}, "sites": [["La", "4a", 0, 0.1045, 0], ["La", "8b", 0.1868, 0.3999, 0.0688], ["P", "4a", 0, 0.3186, 0.6541], ["Se", "4a", 0, 0.2813, 0.2193], ["Se", "4a", 0, 0.4698, 0.794], ["Se", "8b", 0.161, 0.0228, 0.2853], ["Se", "8b", 0.1595, 0.2454, 0.7796]], "relaxed_in": "r²SCAN+rVV10", "starting_structure": "a calculated one from the Alexandria database"}, "values": {"band_gap_eV": 2.17, "gap_type": "indirect", "valence_top_at": "near k = (0, 0, 0.28)", "conduction_bottom_at": "Γ", "least_direct_gap_eV": 2.34, "least_direct_gap_at": "near k = (0, 0.43, 0.24)", "band_gap_with_spin_orbit_eV": 2.15}, "ground_state": {"method": "r²SCAN+rVV10", "program": "dft", "energy_above_hull_meV_per_atom": 133, "band_gap_eV": 1.71, "magnetic_order": "none"}, "notes_on_the_results": {"notes": ["At their nearest, the two edges' k-points lie 0.23 Å⁻¹ apart.", "The gap with spin–orbit coupling is HSE06's, less the 0.02 eV that the coupling takes from the gap in r²SCAN on this structure."]}, "run_times": {"this_property": ["HSE06 single point with band energies (20 atoms, 3×3×3 k-mesh, bands at 8 k-points): 64 s on 32 vCPUs (Intel Xeon).", "r²SCAN single point, 2 runs (20 atoms): 56 s (3×3×3 k-mesh) and 1.7 min (72 k-points) on 4 vCPUs (Intel Xeon).", "r²SCAN single point with band energies, 2 runs (20 atoms, 3×3×3 k-mesh): 27 s (bands at 47 k-points) and 35 s (bands at 28 k-points) on 16 vCPUs.", "r²SCAN single point with band energies (20 atoms, 3×3×3 k-mesh, bands at 10 k-points): 74 s on 4 vCPUs (Intel Xeon).", "r²SCAN+SOC single point with band energies (20 atoms, 3×3×3 k-mesh, with a search for the band edges over many further k-points): 7.3 min on 16 vCPUs (Intel Xeon).", "Together these used 3.1 vCPU-hours.", "Of these, the runs added for a study of the band edges with spin–orbit coupling (methods run: r²SCAN, r²SCAN+SOC) used 2.5 vCPU-hours.", "A calculation may also rest on runs that weren't added for it."]}}